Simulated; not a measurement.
{"material": "amorphous Ga₀.₈Sn₀.₂O₁.₆ on GaN", "family": "amorphous insulators on GaN and silicon carbide", "design": {"channel": "GaN", "host": "Ga", "guest": "Sn", "share": 0.2, "nitrogen": 0}, "what": "one periodic stack of amorphous Ga₀.₈Sn₀.₂O₁.₆ and GaN(0001), with two interfaces", "formula": "Ga160Sn10H18N120O89", "method": "Quenched from the melt with the learned potential PET-MAD, and partly relaxed in r²SCAN with the channel's inner planes held. The barriers use this stack's line-up, HSE06 edges for the channel, and dielectric-dependent PBE0 edges for the vibrating glass. The channel is two mirrored halves, whose backs are capped with hydrogen and face each other across a gap.", "check_against_measurements": {"summary": "Barriers for holes were compared with 18 photoemission values from three groups, mostly of simple oxides on GaN. A change of insulator within one group's values was 0.63 eV off, against 1.03 eV for predicting no change, but among the metal oxides alone it was hardly better than predicting no change. Barriers for electrons failed the same check (1.6 eV off, no better than no change), and oxynitrides, the interface's own dipole and the other properties are unchecked.", "properties": {"barrier for holes": {"bar": "missed, with an error in a change of 0.63 eV, where 0.5 was allowed and predicting no change gives 1.03", "least_change_taken_as_resolved": "0.65 eV"}}, "failed": {"barrier for electrons": "an error in a change of 1.63 eV, against a bar of 0.50 and 1.60 for predicting no change"}}, "known_limit": "Against 12 measured cases on GaN and SiC, ten of this method's conduction edges were within about 0.8 eV, as often high as low. MgO's was about 3 eV too low, and that of an oxide of Al and Ti 1.5 eV too high. So a change in the barrier for electrons between insulators was no better than predicting none.", "caveats": ["By our own rule, a cell is partly crystallised if its cations' strongest Bragg peak is over half a perfect crystal's. Glassy ones have 0.15 to 0.4 of it, and some lie between.", "The hybrid's gaps of these glasses can miss those of real films by about 2 eV either way. Silica's is 9.9 eV against a measured 8.9 (Afanas'ev and Stesmans, 2000), and MgO's barriers on GaN are 2.3 eV for holes and 0.1 for electrons, against a measured 1.2 and 2.8 (Supardan and colleagues, 2019)."], "against_photoemission": "This very pair wasn't compared. In the check's Ga₂O₃ on GaN, the insulator's conduction edge over the channel's valence edge is 0.38 eV below one group's measured value, and the barrier for holes is within 0.1 eV of one group's measured value. This design may miss by another amount.", "quench_ps": 14.1, "partly_crystallised": false, "strongest_bragg_peak_of_the_cations": 0.336, "barriers_ev": {"electrons": 0.125, "holes": 0.874}, "r2scan_gap_at_one_k_point_ev": 2.137, "largest_force_left_ev_angstrom": 0.113, "structure_from_learned_potential": {"lattice_angstrom": [[9.567, 5.524, 0.0], [-9.567, 5.524, 0.0], [0.0, 0.0, 47.62]], "sites_fractional": [["Ga", 0.997, 0.5, 0.5882], ["Ga", 0.1628, 0.8315, 0.5888], ["Ga", 0.9931, 0.9989, 0.5887], ["Ga", 0.1617, 0.3293, 0.5888], ["Ga", 0.3301, 0.6594, 0.587], ["Ga", 0.3294, 0.1657, 0.5887], ["Ga", 0.497, 0.4951, 0.5894], ["Ga", 0.662, 0.8301, 0.5872], ["Ga", 0.4979, 0.0003, 0.5902], ["Ga", 0.6657, 0.3356, 0.5902], ["Ga", 0.8285, 0.6655, 0.5895], ["Ga", 0.832, 0.1678, 0.5894], ["N", 0.1645, 0.6652, 0.5752], ["N", 0.3303, 0.9991, 0.576], ["N", 0.162, 0.1637, 0.5754], ["N", 0.3303, 0.4933, 0.5754], ["N", 0.4952, 0.8318, 0.5754], ["N", 0.4978, 0.3305, 0.5756], ["N", 0.6616, 0.6619, 0.5752], ["N", 0.8282, 0.0002, 0.575], ["N", 0.6643, 0.1674, 0.5769], ["N", 0.8309, 0.5007, 0.5755], ["N", 0.9961, 0.8324, 0.5763], ["N", 0.9978, 0.3331, 0.5754], ["Ga", 0.1662, 0.6665, 0.5344], ["Ga", 0.3333, 0.0001, 0.535], ["Ga", 0.1663, 0.1663, 0.5346], ["Ga", 0.3333, 0.4988, 0.5344], ["Ga", 0.4996, 0.8338, 0.5346], ["Ga", 0.5001, 0.3332, 0.5348], ["Ga", 0.6661, 0.6656, 0.5345], ["Ga", 0.833, 0.0005, 0.5344], ["Ga", 0.6663, 0.1668, 0.5354], ["Ga", 0.8327, 0.4999, 0.5348], ["Ga", 0.9994, 0.8331, 0.5349], ["Ga", 0.9997, 0.3332, 0.5346], ["N", 0.0, 0.5, 0.5212], ["N", 0.1667, 0.8333, 0.5212], ["N", 0.0, 0.0, 0.5212], ["N", 0.1667, 0.3333, 0.5212], ["N", 0.3333, 0.6667, 0.5212], ["N", 0.3333, 0.1667, 0.5212], ["N", 0.5, 0.5, 0.5212], ["N", 0.6667, 0.8333, 0.5212], ["N", 0.5, 0.0, 0.5212], ["N", 0.6667, 0.3333, 0.5212], ["N", 0.8333, 0.6667, 0.5212], ["N", 0.8333, 0.1667, 0.5212], ["Ga", 0.0, 0.5, 0.4801], ["Ga", 0.1667, 0.8333, 0.4801], ["Ga", 0.0, 0.0, 0.4801], ["Ga", 0.1667, 0.3333, 0.4801], ["Ga", 0.3333, 0.6667, 0.4801], ["Ga", 0.3333, 0.1667, 0.4801], ["Ga", 0.5, 0.5, 0.4801], ["Ga", 0.6667, 0.8333, 0.4801], ["Ga", 0.5, 0.0, 0.4801], ["Ga", 0.6667, 0.3333, 0.4801], ["Ga", 0.8333, 0.6667, 0.4801], ["Ga", 0.8333, 0.1667, 0.4801], ["N", 0.1667, 0.6667, 0.4667], ["N", 0.3333, 1.0, 0.4667], ["N", 0.1667, 0.1667, 0.4667], ["N", 0.3333, 0.5, 0.4667], ["N", 0.5, 0.8333, 0.4667], ["N", 0.5, 0.3333, 0.4667], ["N", 0.6667, 0.6667, 0.4667], ["N", 0.8333, 1.0, 0.4667], ["N", 0.6667, 0.1667, 0.4667], ["N", 0.8333, 0.5, 0.4667], ["N", 0.0, 0.8333, 0.4667], ["N", 1.0, 0.3333, 0.4667], ["Ga", 0.1667, 0.6667, 0.4256], ["Ga", 0.3333, 1.0, 0.4256], ["Ga", 0.1667, 0.1667, 0.4256], ["Ga", 0.3333, 0.5, 0.4256], ["Ga", 0.5, 0.8333, 0.4256], ["Ga", 0.5, 0.3333, 0.4256], ["Ga", 0.6667, 0.6667, 0.4256], ["Ga", 0.8333, 1.0, 0.4256], ["Ga", 0.6667, 0.1667, 0.4256], ["Ga", 0.8333, 0.5, 0.4256], ["Ga", 0.0, 0.8333, 0.4256], ["Ga", 1.0, 0.3333, 0.4256], ["N", 0.0, 0.5, 0.4121], ["N", 0.1667, 0.8333, 0.4121], ["N", 0.0, 0.0, 0.4121], ["N", 0.1667, 0.3333, 0.4121], ["N", 0.3333, 0.6667, 0.4121], ["N", 0.3333, 0.1667, 0.4121], ["N", 0.5, 0.5, 0.4121], ["N", 0.6667, 0.8333, 0.4121], ["N", 0.5, 0.0, 0.4121], ["N", 0.6667, 0.3333, 0.4121], ["N", 0.8333, 0.6667, 0.4121], ["N", 0.8333, 0.1667, 0.4121], ["Ga", 0.0, 0.5, 0.371], ["Ga", 0.1667, 0.8333, 0.371], ["Ga", 0.0, 0.0, 0.371], ["Ga", 0.1667, 0.3333, 0.371], ["Ga", 0.3333, 0.6667, 0.371], ["Ga", 0.3333, 0.1667, 0.371], ["Ga", 0.5, 0.5, 0.371], ["Ga", 0.6667, 0.8333, 0.371], ["Ga", 0.5, 0.0, 0.371], ["Ga", 0.6667, 0.3333, 0.371], ["Ga", 0.8333, 0.6667, 0.371], ["Ga", 0.8333, 0.1667, 0.371], ["N", 0.1667, 0.6667, 0.3576], ["N", 0.3333, 1.0, 0.3576], ["N", 0.1667, 0.1667, 0.3576], ["N", 0.3333, 0.5, 0.3576], ["N", 0.5, 0.8333, 0.3576], ["N", 0.5, 0.3333, 0.3576], ["N", 0.6667, 0.6667, 0.3576], ["N", 0.8333, 1.0, 0.3576], ["N", 0.6667, 0.1667, 0.3576], ["N", 0.8333, 0.5, 0.3576], ["N", 0.0, 0.8333, 0.3576], ["N", 1.0, 0.3333, 0.3576], ["H", 0.3333, 1.0, 0.3362], ["H", 0.1667, 0.1667, 0.3362], ["H", 0.3333, 0.5, 0.3362], ["H", 0.5, 0.8333, 0.3362], ["H", 0.6667, 0.6667, 0.3362], ["H", 0.6667, 0.1667, 0.3362], ["H", 0.8333, 0.5, 0.3362], ["H", 0.0, 0.8333, 0.3362], ["H", 1.0, 0.3333, 0.3362], ["Ga", 0.9997, 0.4986, 0.9987], ["Ga", 0.168, 0.8296, 0.9999], ["Ga", 0.9975, 0.996, 0.9997], ["Ga", 0.1632, 0.3288, 0.9993], ["Ga", 0.3297, 0.6621, 0.0007], ["Ga", 0.331, 0.1626, 0.0023], ["Ga", 0.4944, 0.4963, 0.9978], ["Ga", 0.6629, 0.8267, 0.003], ["Ga", 0.503, 0.9989, 0.0018], ["Ga", 0.6698, 0.3349, 0.9981], ["Ga", 0.8349, 0.6655, 0.001], ["Ga", 0.8302, 0.1634, 0.9999], ["N", 0.1652, 0.6633, 0.0138], ["N", 0.3335, 0.9967, 0.0141], ["N", 0.1633, 0.1627, 0.0138], ["N", 0.3303, 0.495, 0.0132], ["N", 0.4964, 0.8287, 0.0143], ["N", 0.5006, 0.3335, 0.012], ["N", 0.6624, 0.658, 0.0138], ["N", 0.8302, 0.9967, 0.0139], ["N", 0.6675, 0.1689, 0.0137], ["N", 0.835, 0.4993, 0.0135], ["N", 0.0029, 0.8328, 0.0134], ["N", 0.9981, 0.3306, 0.0127], ["Ga", 0.1661, 0.666, 0.0544], ["Ga", 0.3331, 0.9991, 0.0548], ["Ga", 0.1657, 0.1662, 0.0545], ["Ga", 0.3332, 0.499, 0.0542], ["Ga", 0.4991, 0.8326, 0.055], ["Ga", 0.5013, 0.3345, 0.0538], ["Ga", 0.6657, 0.6645, 0.0546], ["Ga", 0.8336, 0.0004, 0.0547], ["Ga", 0.6674, 0.1679, 0.0544], ["Ga", 0.8339, 0.4996, 0.0542], ["Ga", 0.0008, 0.8336, 0.0544], ["Ga", 0.0, 0.3334, 0.0539], ["N", 0.0, 0.5, 0.068], ["N", 0.1667, 0.8333, 0.068], ["N", 0.0, 0.0, 0.068], ["N", 0.1667, 0.3333, 0.068], ["N", 0.3333, 0.6667, 0.068], ["N", 0.3333, 0.1667, 0.068], ["N", 0.5, 0.5, 0.068], ["N", 0.6667, 0.8333, 0.068], ["N", 0.5, 0.0, 0.068], ["N", 0.6667, 0.3333, 0.068], ["N", 0.8333, 0.6667, 0.068], ["N", 0.8333, 0.1667, 0.068], ["Ga", 0.0, 0.5, 0.1091], ["Ga", 0.1667, 0.8333, 0.1091], ["Ga", 0.0, 0.0, 0.1091], ["Ga", 0.1667, 0.3333, 0.1091], ["Ga", 0.3333, 0.6667, 0.1091], ["Ga", 0.3333, 0.1667, 0.1091], ["Ga", 0.5, 0.5, 0.1091], ["Ga", 0.6667, 0.8333, 0.1091], ["Ga", 0.5, 0.0, 0.1091], ["Ga", 0.6667, 0.3333, 0.1091], ["Ga", 0.8333, 0.6667, 0.1091], ["Ga", 0.8333, 0.1667, 0.1091], ["N", 0.1667, 0.6667, 0.1225], ["N", 0.3333, 1.0, 0.1225], ["N", 0.1667, 0.1667, 0.1225], ["N", 0.3333, 0.5, 0.1225], ["N", 0.5, 0.8333, 0.1225], ["N", 0.5, 0.3333, 0.1225], ["N", 0.6667, 0.6667, 0.1225], ["N", 0.8333, 1.0, 0.1225], ["N", 0.6667, 0.1667, 0.1225], ["N", 0.8333, 0.5, 0.1225], ["N", 0.0, 0.8333, 0.1225], ["N", 1.0, 0.3333, 0.1225], ["Ga", 0.1667, 0.6667, 0.1636], ["Ga", 0.3333, 1.0, 0.1636], ["Ga", 0.1667, 0.1667, 0.1636], ["Ga", 0.3333, 0.5, 0.1636], ["Ga", 0.5, 0.8333, 0.1636], ["Ga", 0.5, 0.3333, 0.1636], ["Ga", 0.6667, 0.6667, 0.1636], ["Ga", 0.8333, 1.0, 0.1636], ["Ga", 0.6667, 0.1667, 0.1636], ["Ga", 0.8333, 0.5, 0.1636], ["Ga", 0.0, 0.8333, 0.1636], ["Ga", 1.0, 0.3333, 0.1636], ["N", 0.0, 0.5, 0.1771], ["N", 0.1667, 0.8333, 0.1771], ["N", 0.0, 0.0, 0.1771], ["N", 0.1667, 0.3333, 0.1771], ["N", 0.3333, 0.6667, 0.1771], ["N", 0.3333, 0.1667, 0.1771], ["N", 0.5, 0.5, 0.1771], ["N", 0.6667, 0.8333, 0.1771], ["N", 0.5, 0.0, 0.1771], ["N", 0.6667, 0.3333, 0.1771], ["N", 0.8333, 0.6667, 0.1771], ["N", 0.8333, 0.1667, 0.1771], ["Ga", 0.0, 0.5, 0.2182], ["Ga", 0.1667, 0.8333, 0.2182], ["Ga", 0.0, 0.0, 0.2182], ["Ga", 0.1667, 0.3333, 0.2182], ["Ga", 0.3333, 0.6667, 0.2182], ["Ga", 0.3333, 0.1667, 0.2182], ["Ga", 0.5, 0.5, 0.2182], ["Ga", 0.6667, 0.8333, 0.2182], ["Ga", 0.5, 0.0, 0.2182], ["Ga", 0.6667, 0.3333, 0.2182], ["Ga", 0.8333, 0.6667, 0.2182], ["Ga", 0.8333, 0.1667, 0.2182], ["N", 0.1667, 0.6667, 0.2316], ["N", 0.3333, 1.0, 0.2316], ["N", 0.1667, 0.1667, 0.2316], ["N", 0.3333, 0.5, 0.2316], ["N", 0.5, 0.8333, 0.2316], ["N", 0.5, 0.3333, 0.2316], ["N", 0.6667, 0.6667, 0.2316], ["N", 0.8333, 1.0, 0.2316], ["N", 0.6667, 0.1667, 0.2316], ["N", 0.8333, 0.5, 0.2316], ["N", 0.0, 0.8333, 0.2316], ["N", 1.0, 0.3333, 0.2316], ["H", 0.3333, 1.0, 0.253], ["H", 0.1667, 0.1667, 0.253], ["H", 0.3333, 0.5, 0.253], ["H", 0.5, 0.8333, 0.253], ["H", 0.6667, 0.6667, 0.253], ["H", 0.6667, 0.1667, 0.253], ["H", 0.8333, 0.5, 0.253], ["H", 0.0, 0.8333, 0.253], ["H", 1.0, 0.3333, 0.253], ["O", 0.9589, 0.9788, 0.733], ["O", 0.1312, 0.9989, 0.6751], ["O", 0.6807, 0.5244, 0.6731], ["O", 0.2851, 0.1602, 0.7212], ["Ga", 0.0252, 0.8356, 0.8598], ["O", 0.1588, 0.4721, 0.6704], ["Ga", 0.3779, 0.2775, 0.7778], ["O", 0.8386, 0.6865, 0.9626], ["O", 0.0119, 0.67, 0.8587], ["O", 0.0137, 0.5027, 0.722], ["O", 0.7737, 0.2994, 0.8646], ["O", 0.8625, 0.3614, 0.6727], ["Ga", 0.1895, 0.7533, 0.7746], ["Ga", 0.4998, 0.0379, 0.6736], ["O", 0.3074, 0.7311, 0.8476], ["Ga", 0.1423, 0.8516, 0.6639], ["O", 0.6618, 0.3597, 0.6286], ["Ga", 0.4155, 0.4043, 0.8476], ["O", 0.7982, 0.9687, 0.923], ["O", 0.495, 0.6435, 0.6687], ["O", 0.7006, 0.3672, 0.9601], ["O", 0.834, 0.4772, 0.9131], ["O", 0.4986, 0.6439, 0.8813], ["O", 0.3302, 0.7166, 0.7702], ["Ga", 0.6251, 0.1355, 0.8788], ["O", 0.3143, 0.3339, 0.6711], ["O", 0.6665, 0.1492, 0.9163], ["Ga", 0.9409, 0.2942, 0.8745], ["O", 0.8172, 0.1632, 0.7196], ["O", 0.7668, 0.8292, 0.6753], ["Ga", 0.4949, 0.2263, 0.7194], ["Ga", 0.3401, 0.1508, 0.881], ["O", 0.8355, 0.8048, 0.8689], ["O", 0.3196, 0.8662, 0.674], ["Sn", 0.8028, 0.9941, 0.65], ["Ga", 0.4838, 0.6706, 0.9436], ["O", 0.8558, 0.673, 0.7251], ["O", 0.6594, 0.0646, 0.7674], ["O", 0.9427, 0.8199, 0.7819], ["O", 0.2758, 0.2465, 0.8596], ["O", 0.8176, 0.6591, 0.6285], ["O", 0.5308, 0.8364, 0.7241], ["O", 0.4338, 0.2794, 0.9102], ["O", 0.5019, 0.9469, 0.8705], ["O", 0.14, 0.1586, 0.9146], ["Ga", 0.3288, 0.5032, 0.6518], ["Ga", 0.9955, 0.3442, 0.6484], ["O", 0.3554, 0.9968, 0.9111], ["O", 0.325, 0.6444, 0.6261], ["Ga", 0.6286, 0.0252, 0.7306], ["O", 0.4995, 0.1746, 0.8577], ["O", 0.5178, 0.0083, 0.8103], ["O", 0.195, 0.1081, 0.7756], ["O", 0.8475, 0.1742, 0.6286], ["Ga", 0.9631, 0.1275, 0.7131], ["Sn", 0.978, 0.1464, 0.935], ["Ga", 0.31, 0.3408, 0.7115], ["O", 0.3192, 0.6446, 0.9614], ["O", 0.1535, 0.3283, 0.6284], ["O", 0.4925, 0.4896, 0.629], ["O", 0.3264, 0.1881, 0.6273], ["Ga", 0.3534, 0.0069, 0.9483], ["Ga", 0.5961, 0.7893, 0.693], ["O", 0.46, 0.4909, 0.9571], ["O", 0.421, 0.4687, 0.7716], ["Sn", 0.8379, 0.9622, 0.8433], ["Ga", 0.8383, 0.3398, 0.7112], ["Ga", 0.1483, 0.0098, 0.7391], ["Ga", 0.3366, 0.8048, 0.6391], ["Ga", 0.4658, 0.7059, 0.8482], ["O", 0.8426, 0.0276, 0.8046], ["O", 0.0974, 0.4416, 0.8627], ["O", 0.6435, 0.7999, 0.9645], ["Ga", 0.0963, 0.9624, 0.8004], ["O", 0.6799, 0.8238, 0.6252], ["O", 0.4589, 0.5617, 0.8263], ["O", 0.3328, 0.535, 0.7191], ["O", 0.9745, 0.4812, 0.6267], ["O", 0.7085, 0.5865, 0.7702], ["Ga", 0.5758, 0.5396, 0.7991], ["O", 0.4784, 0.3443, 0.8127], ["O", 0.9548, 0.2964, 0.9147], ["O", 0.6311, 0.7858, 0.7745], ["O", 0.82, 0.159, 0.9609], ["O", 0.5115, 0.0088, 0.9633], ["O", 0.1548, 0.2975, 0.9609], ["Ga", 0.1348, 0.6152, 0.8683], ["Ga", 0.6627, 0.6662, 0.6492], ["Ga", 0.3854, 0.8524, 0.9007], ["O", 0.024, 0.9632, 0.8346], ["O", 0.4805, 0.2038, 0.762], ["O", 0.635, 0.9746, 0.6744], ["Ga", 0.6547, 0.9442, 0.7971], ["O", 0.4823, 0.9777, 0.6286], ["O", 0.2149, 0.6873, 0.906], ["Ga", 0.1522, 0.4722, 0.709], ["O", 0.013, 0.5121, 0.9602], ["O", 0.8549, 0.106, 0.8692], ["O", 0.6308, 0.6796, 0.7239], ["O", 0.2043, 0.8298, 0.9612], ["Ga", 0.5912, 0.1671, 0.7857], ["O", 0.0098, 0.6779, 0.6781], ["O", 0.7009, 0.3695, 0.7218], ["O", 0.9767, 0.1458, 0.6735], ["O", 0.9867, 0.0164, 0.6272], ["O", 0.752, 0.5704, 0.8217], ["O", 0.1218, 0.294, 0.7208], ["O", 0.9658, 0.9824, 0.9616], ["Sn", 0.3645, 0.9391, 0.838], ["Sn", 0.6729, 0.3734, 0.8397], ["Ga", 0.6663, 0.6456, 0.8814], ["O", 0.7213, 0.3156, 0.8045], ["Ga", 0.1677, 0.6546, 0.9441], ["O", 0.2295, 0.9609, 0.8636], ["Ga", 0.7523, 0.5345, 0.9377], ["O", 0.3253, 0.1461, 0.9635], ["O", 0.1732, 0.8111, 0.6271], ["O", 0.495, 0.2055, 0.6749], ["Ga", 0.6529, 0.0015, 0.9381], ["Sn", 0.7975, 0.7843, 0.7518], ["O", 0.0142, 0.6054, 0.7784], ["O", 0.4916, 0.3955, 0.7193], ["Sn", 0.3088, 0.2877, 0.9374], ["O", 0.1487, 0.8364, 0.7392], ["Ga", 0.4933, 0.3255, 0.6483], ["Ga", 0.6756, 0.5303, 0.7136], ["Sn", 0.8395, 0.5134, 0.652], ["Ga", 0.0182, 0.677, 0.7182], ["Sn", 0.1544, 0.1551, 0.6512], ["Ga", 0.8678, 0.6147, 0.7908], ["O", 0.6971, 0.6571, 0.9203], ["O", 0.5946, 0.4651, 0.8658], ["O", 0.5111, 0.0694, 0.7137], ["O", 0.2183, 0.8861, 0.8041], ["Ga", 0.8052, 0.825, 0.944], ["O", 0.507, 0.8273, 0.9233], ["Ga", 0.8156, 0.3246, 0.9324], ["Sn", 0.4516, 0.657, 0.751], ["O", 0.6266, 0.8483, 0.8329]]}, "structure_after_r2scan": {"lattice_angstrom": [[9.567, 5.524, 0.0], [-9.567, 5.524, 0.0], [0.0, 0.0, 47.62]], "sites_fractional": [["Ga", 0.0003, 0.5026, 0.5882], ["Ga", 0.1667, 0.834, 0.5889], ["Ga", 0.997, 0.0018, 0.589], ["Ga", 0.1649, 0.3321, 0.5889], ["Ga", 0.3334, 0.6623, 0.5873], ["Ga", 0.3329, 0.1685, 0.5887], ["Ga", 0.5004, 0.4982, 0.5895], ["Ga", 0.666, 0.8332, 0.5876], ["Ga", 0.5018, 0.0032, 0.5901], ["Ga", 0.6694, 0.3388, 0.5901], ["Ga", 0.8323, 0.6684, 0.5895], ["Ga", 0.8357, 0.1707, 0.5896], ["N", 0.1679, 0.6676, 0.5753], ["N", 0.3338, 0.002, 0.576], ["N", 0.1653, 0.1666, 0.5755], ["N", 0.3336, 0.4962, 0.5755], ["N", 0.499, 0.8342, 0.5755], ["N", 0.5012, 0.3335, 0.5757], ["N", 0.665, 0.6648, 0.5754], ["N", 0.8321, 0.0031, 0.5752], ["N", 0.6682, 0.1705, 0.5769], ["N", 0.8344, 0.5036, 0.5754], ["N", 1.0, 0.8354, 0.5764], ["N", 0.0011, 0.3357, 0.5755], ["Ga", 0.1666, 0.6668, 0.5345], ["Ga", 0.3337, 0.0004, 0.535], ["Ga", 0.1665, 0.1667, 0.5347], ["Ga", 0.3336, 0.4991, 0.5346], ["Ga", 0.5001, 0.834, 0.5347], ["Ga", 0.5005, 0.3335, 0.5349], ["Ga", 0.6664, 0.666, 0.5347], ["Ga", 0.8335, 0.0009, 0.5346], ["Ga", 0.6669, 0.1673, 0.5354], ["Ga", 0.8331, 0.5004, 0.5348], ["Ga", 0.9999, 0.8336, 0.5351], ["Ga", 0.0001, 0.3334, 0.5347], ["N", 0.0, 0.5, 0.5212], ["N", 0.1667, 0.8333, 0.5212], ["N", 0.0, 0.0, 0.5212], ["N", 0.1667, 0.3333, 0.5212], ["N", 0.3333, 0.6667, 0.5212], ["N", 0.3333, 0.1667, 0.5212], ["N", 0.5, 0.5, 0.5212], ["N", 0.6667, 0.8333, 0.5212], ["N", 0.5, 0.0, 0.5212], ["N", 0.6667, 0.3333, 0.5212], ["N", 0.8333, 0.6667, 0.5212], ["N", 0.8333, 0.1667, 0.5212], ["Ga", 0.0, 0.5, 0.4801], ["Ga", 0.1667, 0.8333, 0.4801], ["Ga", 0.0, 0.0, 0.4801], ["Ga", 0.1667, 0.3333, 0.4801], ["Ga", 0.3333, 0.6667, 0.4801], ["Ga", 0.3333, 0.1667, 0.4801], ["Ga", 0.5, 0.5, 0.4801], ["Ga", 0.6667, 0.8333, 0.4801], ["Ga", 0.5, 0.0, 0.4801], ["Ga", 0.6667, 0.3333, 0.4801], ["Ga", 0.8333, 0.6667, 0.4801], ["Ga", 0.8333, 0.1667, 0.4801], ["N", 0.1667, 0.6667, 0.4667], ["N", 0.3333, 1.0, 0.4667], ["N", 0.1667, 0.1667, 0.4667], ["N", 0.3333, 0.5, 0.4667], ["N", 0.5, 0.8333, 0.4667], ["N", 0.5, 0.3333, 0.4667], ["N", 0.6667, 0.6667, 0.4667], ["N", 0.8333, 1.0, 0.4667], ["N", 0.6667, 0.1667, 0.4667], ["N", 0.8333, 0.5, 0.4667], ["N", 0.0, 0.8333, 0.4667], ["N", 1.0, 0.3333, 0.4667], ["Ga", 0.1667, 0.6667, 0.4256], ["Ga", 0.3333, 1.0, 0.4256], ["Ga", 0.1667, 0.1667, 0.4256], ["Ga", 0.3333, 0.5, 0.4256], ["Ga", 0.5, 0.8333, 0.4256], ["Ga", 0.5, 0.3333, 0.4256], ["Ga", 0.6667, 0.6667, 0.4256], ["Ga", 0.8333, 1.0, 0.4256], ["Ga", 0.6667, 0.1667, 0.4256], ["Ga", 0.8333, 0.5, 0.4256], ["Ga", 0.0, 0.8333, 0.4256], ["Ga", 1.0, 0.3333, 0.4256], ["N", 0.0, 0.5, 0.4121], ["N", 0.1667, 0.8333, 0.4121], ["N", 0.0, 0.0, 0.4121], ["N", 0.1667, 0.3333, 0.4121], ["N", 0.3333, 0.6667, 0.4121], ["N", 0.3333, 0.1667, 0.4121], ["N", 0.5, 0.5, 0.4121], ["N", 0.6667, 0.8333, 0.4121], ["N", 0.5, 0.0, 0.4121], ["N", 0.6667, 0.3333, 0.4121], ["N", 0.8333, 0.6667, 0.4121], ["N", 0.8333, 0.1667, 0.4121], ["Ga", 0.0, 0.5, 0.371], ["Ga", 0.1667, 0.8333, 0.371], ["Ga", 0.0, 0.0, 0.371], ["Ga", 0.1667, 0.3333, 0.371], ["Ga", 0.3333, 0.6667, 0.371], ["Ga", 0.3333, 0.1667, 0.371], ["Ga", 0.5, 0.5, 0.371], ["Ga", 0.6667, 0.8333, 0.371], ["Ga", 0.5, 0.0, 0.371], ["Ga", 0.6667, 0.3333, 0.371], ["Ga", 0.8333, 0.6667, 0.371], ["Ga", 0.8333, 0.1667, 0.371], ["N", 0.1667, 0.6667, 0.3576], ["N", 0.3333, 1.0, 0.3576], ["N", 0.1667, 0.1667, 0.3576], ["N", 0.3333, 0.5, 0.3576], ["N", 0.5, 0.8333, 0.3576], ["N", 0.5, 0.3333, 0.3576], ["N", 0.6667, 0.6667, 0.3576], ["N", 0.8333, 1.0, 0.3576], ["N", 0.6667, 0.1667, 0.3576], ["N", 0.8333, 0.5, 0.3576], ["N", 0.0, 0.8333, 0.3576], ["N", 1.0, 0.3333, 0.3576], ["H", 0.3333, 1.0, 0.3362], ["H", 0.1667, 0.1667, 0.3362], ["H", 0.3333, 0.5, 0.3362], ["H", 0.5, 0.8333, 0.3362], ["H", 0.6667, 0.6667, 0.3362], ["H", 0.6667, 0.1667, 0.3362], ["H", 0.8333, 0.5, 0.3362], ["H", 0.0, 0.8333, 0.3362], ["H", 1.0, 0.3333, 0.3362], ["Ga", 0.0007, 0.5004, 0.9989], ["Ga", 0.1682, 0.8313, 0.0001], ["Ga", 0.9986, 0.9986, 0.9994], ["Ga", 0.1648, 0.3305, 0.9992], ["Ga", 0.3299, 0.6641, 0.0009], ["Ga", 0.3326, 0.1641, 0.0023], ["Ga", 0.4959, 0.4988, 0.998], ["Ga", 0.6645, 0.8292, 0.0031], ["Ga", 0.5051, 0.0004, 0.0018], ["Ga", 0.6708, 0.3379, 0.998], ["Ga", 0.8359, 0.6676, 0.0011], ["Ga", 0.8323, 0.1665, 0.9997], ["N", 0.1658, 0.6653, 0.0139], ["N", 0.3351, 0.9981, 0.0139], ["N", 0.1649, 0.1644, 0.0137], ["N", 0.3314, 0.497, 0.0131], ["N", 0.4975, 0.83, 0.0145], ["N", 0.5014, 0.3356, 0.0121], ["N", 0.6636, 0.6602, 0.0138], ["N", 0.8316, 0.9993, 0.0138], ["N", 0.669, 0.1715, 0.0135], ["N", 0.8362, 0.5015, 0.0136], ["N", 0.0037, 0.8353, 0.0134], ["N", 0.0002, 0.3328, 0.0127], ["Ga", 0.166, 0.6662, 0.0546], ["Ga", 0.3332, 0.9992, 0.0548], ["Ga", 0.1658, 0.1663, 0.0545], ["Ga", 0.3332, 0.4992, 0.0542], ["Ga", 0.4992, 0.8327, 0.0551], ["Ga", 0.5014, 0.3348, 0.0538], ["Ga", 0.6658, 0.6646, 0.0546], ["Ga", 0.8337, 0.0008, 0.0546], ["Ga", 0.6677, 0.1683, 0.0543], ["Ga", 0.834, 0.4999, 0.0542], ["Ga", 0.0008, 0.834, 0.0544], ["Ga", 0.0003, 0.3336, 0.0539], ["N", 0.0, 0.5, 0.068], ["N", 0.1667, 0.8333, 0.068], ["N", 0.0, 0.0, 0.068], ["N", 0.1667, 0.3333, 0.068], ["N", 0.3333, 0.6667, 0.068], ["N", 0.3333, 0.1667, 0.068], ["N", 0.5, 0.5, 0.068], ["N", 0.6667, 0.8333, 0.068], ["N", 0.5, 0.0, 0.068], ["N", 0.6667, 0.3333, 0.068], ["N", 0.8333, 0.6667, 0.068], ["N", 0.8333, 0.1667, 0.068], ["Ga", 0.0, 0.5, 0.1091], ["Ga", 0.1667, 0.8333, 0.1091], ["Ga", 0.0, 0.0, 0.1091], ["Ga", 0.1667, 0.3333, 0.1091], ["Ga", 0.3333, 0.6667, 0.1091], ["Ga", 0.3333, 0.1667, 0.1091], ["Ga", 0.5, 0.5, 0.1091], ["Ga", 0.6667, 0.8333, 0.1091], ["Ga", 0.5, 0.0, 0.1091], ["Ga", 0.6667, 0.3333, 0.1091], ["Ga", 0.8333, 0.6667, 0.1091], ["Ga", 0.8333, 0.1667, 0.1091], ["N", 0.1667, 0.6667, 0.1225], ["N", 0.3333, 1.0, 0.1225], ["N", 0.1667, 0.1667, 0.1225], ["N", 0.3333, 0.5, 0.1225], ["N", 0.5, 0.8333, 0.1225], ["N", 0.5, 0.3333, 0.1225], ["N", 0.6667, 0.6667, 0.1225], ["N", 0.8333, 1.0, 0.1225], ["N", 0.6667, 0.1667, 0.1225], ["N", 0.8333, 0.5, 0.1225], ["N", 0.0, 0.8333, 0.1225], ["N", 1.0, 0.3333, 0.1225], ["Ga", 0.1667, 0.6667, 0.1636], ["Ga", 0.3333, 1.0, 0.1636], ["Ga", 0.1667, 0.1667, 0.1636], ["Ga", 0.3333, 0.5, 0.1636], ["Ga", 0.5, 0.8333, 0.1636], ["Ga", 0.5, 0.3333, 0.1636], ["Ga", 0.6667, 0.6667, 0.1636], ["Ga", 0.8333, 1.0, 0.1636], ["Ga", 0.6667, 0.1667, 0.1636], ["Ga", 0.8333, 0.5, 0.1636], ["Ga", 0.0, 0.8333, 0.1636], ["Ga", 1.0, 0.3333, 0.1636], ["N", 0.0, 0.5, 0.1771], ["N", 0.1667, 0.8333, 0.1771], ["N", 0.0, 0.0, 0.1771], ["N", 0.1667, 0.3333, 0.1771], ["N", 0.3333, 0.6667, 0.1771], ["N", 0.3333, 0.1667, 0.1771], ["N", 0.5, 0.5, 0.1771], ["N", 0.6667, 0.8333, 0.1771], ["N", 0.5, 0.0, 0.1771], ["N", 0.6667, 0.3333, 0.1771], ["N", 0.8333, 0.6667, 0.1771], ["N", 0.8333, 0.1667, 0.1771], ["Ga", 0.0, 0.5, 0.2182], ["Ga", 0.1667, 0.8333, 0.2182], ["Ga", 0.0, 0.0, 0.2182], ["Ga", 0.1667, 0.3333, 0.2182], ["Ga", 0.3333, 0.6667, 0.2182], ["Ga", 0.3333, 0.1667, 0.2182], ["Ga", 0.5, 0.5, 0.2182], ["Ga", 0.6667, 0.8333, 0.2182], ["Ga", 0.5, 0.0, 0.2182], ["Ga", 0.6667, 0.3333, 0.2182], ["Ga", 0.8333, 0.6667, 0.2182], ["Ga", 0.8333, 0.1667, 0.2182], ["N", 0.1667, 0.6667, 0.2316], ["N", 0.3333, 1.0, 0.2316], ["N", 0.1667, 0.1667, 0.2316], ["N", 0.3333, 0.5, 0.2316], ["N", 0.5, 0.8333, 0.2316], ["N", 0.5, 0.3333, 0.2316], ["N", 0.6667, 0.6667, 0.2316], ["N", 0.8333, 1.0, 0.2316], ["N", 0.6667, 0.1667, 0.2316], ["N", 0.8333, 0.5, 0.2316], ["N", 0.0, 0.8333, 0.2316], ["N", 1.0, 0.3333, 0.2316], ["H", 0.3333, 1.0, 0.253], ["H", 0.1667, 0.1667, 0.253], ["H", 0.3333, 0.5, 0.253], ["H", 0.5, 0.8333, 0.253], ["H", 0.6667, 0.6667, 0.253], ["H", 0.6667, 0.1667, 0.253], ["H", 0.8333, 0.5, 0.253], ["H", 0.0, 0.8333, 0.253], ["H", 1.0, 0.3333, 0.253], ["O", 0.9693, 0.9891, 0.7331], ["O", 0.1425, 0.0076, 0.675], ["O", 0.6934, 0.5356, 0.6733], ["O", 0.2949, 0.1707, 0.7209], ["Ga", 0.0364, 0.8574, 0.8599], ["O", 0.1689, 0.4821, 0.6706], ["Ga", 0.3894, 0.289, 0.7784], ["O", 0.8399, 0.6909, 0.9629], ["O", 0.0243, 0.6926, 0.8592], ["O", 0.0252, 0.5146, 0.7223], ["O", 0.7697, 0.3004, 0.8644], ["O", 0.8725, 0.3702, 0.6731], ["Ga", 0.2008, 0.765, 0.7756], ["Ga", 0.5094, 0.0474, 0.6737], ["O", 0.3168, 0.7472, 0.8484], ["Ga", 0.1524, 0.8596, 0.664], ["O", 0.6691, 0.3679, 0.6284], ["Ga", 0.4348, 0.4568, 0.8547], ["O", 0.8008, 0.9747, 0.9229], ["O", 0.506, 0.6528, 0.6689], ["O", 0.7025, 0.3734, 0.9601], ["O", 0.8421, 0.4837, 0.9135], ["O", 0.5011, 0.6352, 0.8774], ["O", 0.3409, 0.7284, 0.7705], ["Ga", 0.6156, 0.1509, 0.8812], ["O", 0.3224, 0.3424, 0.6711], ["O", 0.6723, 0.1584, 0.9174], ["Ga", 0.9415, 0.3059, 0.8742], ["O", 0.828, 0.1736, 0.7197], ["O", 0.7775, 0.8388, 0.6757], ["Ga", 0.5043, 0.2364, 0.7195], ["Ga", 0.3369, 0.1762, 0.878], ["O", 0.8473, 0.8235, 0.8683], ["O", 0.3296, 0.8751, 0.6741], ["Sn", 0.8122, 0.0027, 0.6505], ["Ga", 0.4848, 0.6754, 0.9447], ["O", 0.8671, 0.6829, 0.7256], ["O", 0.6668, 0.0757, 0.7671], ["O", 0.9521, 0.8316, 0.7823], ["O", 0.2889, 0.289, 0.8594], ["O", 0.8266, 0.6661, 0.6285], ["O", 0.5406, 0.8461, 0.7243], ["O", 0.4352, 0.2838, 0.9093], ["O", 0.5096, 0.9619, 0.871], ["O", 0.1454, 0.1611, 0.9143], ["Ga", 0.3394, 0.5121, 0.6522], ["Ga", 0.005, 0.3526, 0.6488], ["O", 0.364, 0.9961, 0.9117], ["O", 0.3343, 0.6511, 0.6264], ["Ga", 0.6387, 0.0353, 0.7303], ["O", 0.4971, 0.1861, 0.8572], ["O", 0.5248, 0.0213, 0.8103], ["O", 0.2069, 0.1199, 0.7754], ["O", 0.8547, 0.181, 0.6287], ["Ga", 0.9741, 0.1386, 0.7136], ["Sn", 0.9822, 0.1526, 0.9337], ["Ga", 0.3207, 0.3519, 0.7117], ["O", 0.3207, 0.651, 0.9616], ["O", 0.1592, 0.3343, 0.6284], ["O", 0.4993, 0.496, 0.6292], ["O", 0.3325, 0.1949, 0.6271], ["Ga", 0.3554, 0.005, 0.9484], ["Ga", 0.6063, 0.7977, 0.6934], ["O", 0.4631, 0.4957, 0.957], ["O", 0.4315, 0.4793, 0.7709], ["Sn", 0.8537, 0.9844, 0.8424], ["Ga", 0.8501, 0.3508, 0.7117], ["Ga", 0.1595, 0.0212, 0.7392], ["Ga", 0.3464, 0.8118, 0.6394], ["Ga", 0.4772, 0.7261, 0.8462], ["O", 0.8525, 0.0466, 0.804], ["O", 0.0949, 0.4542, 0.8613], ["O", 0.6463, 0.8048, 0.9646], ["Ga", 0.1074, 0.9749, 0.8001], ["O", 0.6905, 0.8315, 0.6254], ["O", 0.47, 0.5807, 0.8245], ["O", 0.3439, 0.5469, 0.7193], ["O", 0.9817, 0.4875, 0.6267], ["O", 0.7196, 0.598, 0.7708], ["Ga", 0.5832, 0.5478, 0.7992], ["O", 0.4947, 0.3566, 0.8119], ["O", 0.9626, 0.3065, 0.9146], ["O", 0.6424, 0.7997, 0.7746], ["O", 0.8262, 0.1672, 0.9607], ["O", 0.5133, 0.0043, 0.9633], ["O", 0.1591, 0.2993, 0.9607], ["Ga", 0.139, 0.6278, 0.8681], ["Ga", 0.6739, 0.6754, 0.6497], ["Ga", 0.3908, 0.8537, 0.9003], ["O", 0.0365, 0.9826, 0.8339], ["O", 0.49, 0.2147, 0.7616], ["O", 0.6447, 0.9839, 0.6745], ["Ga", 0.6641, 0.9585, 0.7968], ["O", 0.4918, 0.9834, 0.6285], ["O", 0.2181, 0.6895, 0.906], ["Ga", 0.1632, 0.4836, 0.7093], ["O", 0.014, 0.5128, 0.9603], ["O", 0.892, 0.124, 0.8705], ["O", 0.6415, 0.6894, 0.7242], ["O", 0.2024, 0.8307, 0.9613], ["Ga", 0.6013, 0.1798, 0.7854], ["O", 0.0191, 0.6868, 0.6781], ["O", 0.7116, 0.3795, 0.7218], ["O", 0.9867, 0.1553, 0.6737], ["O", 0.9946, 0.0237, 0.6275], ["O", 0.7619, 0.5815, 0.8225], ["O", 0.1324, 0.3054, 0.7207], ["O", 0.9685, 0.988, 0.9613], ["Sn", 0.3745, 0.9585, 0.8389], ["Sn", 0.6719, 0.38, 0.8384], ["Ga", 0.6868, 0.6622, 0.8807], ["O", 0.7342, 0.3263, 0.8043], ["Ga", 0.1674, 0.6572, 0.9439], ["O", 0.2367, 0.9854, 0.8639], ["Ga", 0.7587, 0.5416, 0.9374], ["O", 0.3319, 0.1486, 0.9634], ["O", 0.183, 0.8179, 0.6272], ["O", 0.504, 0.2142, 0.6745], ["Ga", 0.6553, 0.0052, 0.9376], ["Sn", 0.8073, 0.794, 0.7521], ["O", 0.0266, 0.6185, 0.7804], ["O", 0.5027, 0.4062, 0.7184], ["Sn", 0.3124, 0.2882, 0.9376], ["O", 0.1597, 0.8476, 0.7395], ["Ga", 0.5, 0.3321, 0.6479], ["Ga", 0.6872, 0.5405, 0.7139], ["Sn", 0.8481, 0.5207, 0.6521], ["Ga", 0.0297, 0.6888, 0.7183], ["Sn", 0.1625, 0.1633, 0.6515], ["Ga", 0.8781, 0.6264, 0.7919], ["O", 0.708, 0.6678, 0.9194], ["O", 0.6111, 0.4795, 0.8668], ["O", 0.5211, 0.0797, 0.7135], ["O", 0.2285, 0.8995, 0.805], ["Ga", 0.8088, 0.831, 0.944], ["O", 0.5143, 0.8251, 0.9216], ["Ga", 0.8249, 0.3328, 0.9336], ["Sn", 0.4619, 0.6676, 0.7515], ["O", 0.6411, 0.8693, 0.8333]]}, "definitions": "The barrier for holes is the channel's valence edge less the insulator's, and that for electrons is the insulator's conduction edge less the channel's. By our own rule, the glass's valence edge passes over one filled level for every 20 anions, which in oxides usually puts it 0.2 to 0.7 eV under the highest, and with nitrogen can put it further. Its conduction edge passes over up to as many empty levels that are spread over fewer than ten atoms.", "run_times": ["r²SCAN and HSE06 on the channel's crystal (4 atoms): 11 s on 16 vCPUs (Intel Xeon).", "melt, quench and vibrations of the glass with PET-MAD, 6 runs (117 atoms): 2,495 to 3,438 s each on 4 vCPUs (AMD EPYC).", "r²SCAN relaxation of the glass in the DFT code, 6 runs (117 atoms): 201 to 480 s each on 16 vCPUs (AMD EPYC, Intel Xeon).", "levels of the glass in the DFT code, once with HSE06 and twice with dielectric-dependent PBE0, 6 runs (117 atoms): 393 to 730 s each on 16 vCPUs (AMD EPYC, Intel Xeon).", "melt and quench of the insulator on the channel with PET-MAD, 10 runs (307 atoms): 1,195 to 2,405 s each on 16 vCPUs (AMD EPYC, Intel Xeon).", "r²SCAN relaxation of the stack in the DFT code, 10 runs (397 atoms): 407 to 782 s each on 16 vCPUs (AMD EPYC, Intel Xeon)."]}